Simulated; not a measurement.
{"formula": "K2TiSi3O9", "space_group": "P6_3/m", "property": "infrared spectrum", "method": {"name": "r²SCAN, from the harmonic vibrations at Γ and the Born charges", "program": "dft", "known_error": "In our tests of r²SCAN on 200 measured infrared and Raman lines of 41 crystals, half of the frequencies were within 1.6% and nine in ten within 7%, soft ones worst, but no intensity was compared with a measurement."}, "notes": ["By symmetry, the optical modes are 8Ag + 6E1g + 8E2g, seen in Raman spectra alone; 6Au + 8E1u, seen in infrared spectra alone; and 6Bg + 9Bu + 7E2u, seen in neither.", "Only a few kinds of bond are examined in naming a mode's motion, so it may also stretch others.", "The lines are at their harmonic, transverse frequencies. Stability away from Γ wasn't calculated. Intensities are areas, averaged over directions and for a mole of the formula as it's written. A relative one has the largest as 100, and is null where symmetry forbids the line. Brackets give the direction of the field that is absorbed. Only the main shares of the kinetic energy are given.", "The remaining notes are on the crystal's structure and ground state.", "In a wide-gap oxide of Ti, V, Nb, Ta, Mo or W, the gap in r²SCAN is typically 0 to 15% below the measured edge of absorption, by our tests."], "caution": "Some of these results are doubtful; see the notes after them.", "structure": {"cell": {"a": 6.772, "c": 9.965}, "sites": [["K", "4f", "1/3", "2/3", 0.0552], ["Ti", "2b", 0, 0, 0], ["Si", "6h", 0.3765, 0.126, 0.25], ["O", "6h", 0.4857, 0.4042, 0.25], ["O", "12i", 0.017, 0.7729, 0.6126]], "relaxed_in": "r²SCAN", "starting_structure": "a measured one from the Crystallography Open Database"}, "values": {"infrared_active_lines": 14, "strongest_line_cm-1": 959, "its_intensity_km_per_mol": 3993, "total_intensity_km_per_mol": 14884, "highest_polar_longitudinal_frequency_cm-1": 1133, "lines": [{"frequency_cm-1": 85, "symmetry": "E1g", "relative_intensity": null, "raman_active": true, "kinetic_energy": "O 56%, K 35%", "motion": "turns Si₃O₉ groups"}, {"frequency_cm-1": 89, "symmetry": "E2u", "relative_intensity": null, "raman_active": false, "kinetic_energy": "K 88%"}, {"frequency_cm-1": 97, "symmetry": "Bg", "relative_intensity": null, "raman_active": false, "kinetic_energy": "K 99%"}, {"frequency_cm-1": 106, "symmetry": "Au (∥ c)", "relative_intensity": 2, "raman_active": false, "kinetic_energy": "K 77%"}, {"frequency_cm-1": 110, "symmetry": "E2g", "relative_intensity": null, "raman_active": true, "kinetic_energy": "K 80%"}, {"frequency_cm-1": 111, "symmetry": "Ag", "relative_intensity": null, "raman_active": true, "kinetic_energy": "K 97%"}, {"frequency_cm-1": 115, "symmetry": "E1u (⊥ c)", "relative_intensity": 8, "raman_active": false, "kinetic_energy": "K 77%"}, {"frequency_cm-1": 117, "symmetry": "Bu", "relative_intensity": null, "raman_active": false, "kinetic_energy": "K 95%"}, {"frequency_cm-1": 130, "symmetry": "E1g", "relative_intensity": null, "raman_active": true, "kinetic_energy": "K 64%, O 31%"}, {"frequency_cm-1": 137, "symmetry": "Bg", "relative_intensity": null, "raman_active": false, "kinetic_energy": "O 88%", "motion": "bends Si₃O₉ groups"}, {"frequency_cm-1": 138, "symmetry": "E2u", "relative_intensity": null, "raman_active": false, "kinetic_energy": "O 78%"}, {"frequency_cm-1": 164, "symmetry": "E2g", "relative_intensity": null, "raman_active": true, "kinetic_energy": "O 50%, Si 30%, K 20%", "motion": "shifts Si₃O₉ groups"}, {"frequency_cm-1": 174, "symmetry": "Au (∥ c)", "relative_intensity": 2, "raman_active": false, "kinetic_energy": "O 93%", "motion": "bends Si₃O₉ groups"}, {"frequency_cm-1": 197, "symmetry": "Ag", "relative_intensity": null, "raman_active": true, "kinetic_energy": "O 70%, Si 27%", "motion": "turns Si₃O₉ groups"}, {"frequency_cm-1": 200, "symmetry": "Bu", "relative_intensity": null, "raman_active": false, "kinetic_energy": "O 61%, Si 30%", "motion": "turns Si₃O₉ groups"}, {"frequency_cm-1": 201, "symmetry": "E2u", "relative_intensity": null, "raman_active": false, "kinetic_energy": "O 68%, Ti 27%", "motion": "bends Si₃O₉ groups"}, {"frequency_cm-1": 211, "symmetry": "E1g", "relative_intensity": null, "raman_active": true, "kinetic_energy": "O 98%", "motion": "bends Si₃O₉ groups"}, {"frequency_cm-1": 217, "symmetry": "E2u", "relative_intensity": null, "raman_active": false, "kinetic_energy": "O 47%, Ti 31%, Si 22%"}, {"frequency_cm-1": 244, "symmetry": "E1u (⊥ c)", "relative_intensity": 1, "raman_active": false, "kinetic_energy": "O 64%, Si 19%, Ti 18%", "motion": "bends Si₃O₉ groups"}, {"frequency_cm-1": 269, "symmetry": "Bg", "relative_intensity": null, "raman_active": false, "kinetic_energy": "O 77%, Si 23%", "motion": "shifts Si₃O₉ groups"}, {"frequency_cm-1": 280, "symmetry": "E2g", "relative_intensity": null, "raman_active": true, "kinetic_energy": "O 86%", "motion": "bends Si₃O₉ groups"}, {"frequency_cm-1": 308, "symmetry": "Au (∥ c)", "relative_intensity": 40, "raman_active": false, "kinetic_energy": "Ti 54%, O 46%"}, {"frequency_cm-1": 335, "symmetry": "Bu", "relative_intensity": null, "raman_active": false, "kinetic_energy": "O 69%, Si 23%", "motion": "bends Si₃O₉ groups"}, {"frequency_cm-1": 339, "symmetry": "E1u (⊥ c)", "relative_intensity": 18, "raman_active": false, "kinetic_energy": "O 57%, Ti 33%", "motion": "bends Si₃O₉ groups"}, {"frequency_cm-1": 347, "symmetry": "Ag", "relative_intensity": null, "raman_active": true, "kinetic_energy": "O 60%, Si 39%", "motion": "bends Si₃O₉ groups"}, {"frequency_cm-1": 354, "symmetry": "Bu", "relative_intensity": null, "raman_active": false, "kinetic_energy": "Ti 66%, O 19%"}, {"frequency_cm-1": 360, "symmetry": "Au (∥ c)", "relative_intensity": 0, "raman_active": false, "kinetic_energy": "O 90%", "motion": "bends Si₃O₉ groups"}, {"frequency_cm-1": 362, "symmetry": "E1u (⊥ c)", "relative_intensity": 36, "raman_active": false, "kinetic_energy": "O 80%", "motion": "bends Si₃O₉ groups"}, {"frequency_cm-1": 366, "symmetry": "E2u", "relative_intensity": null, "raman_active": false, "kinetic_energy": "O 84%", "motion": "bends Si₃O₉ groups"}, {"frequency_cm-1": 377, "symmetry": "Bg", "relative_intensity": null, "raman_active": false, "kinetic_energy": "O 99%", "motion": "bends Si₃O₉ groups"}, {"frequency_cm-1": 381, "symmetry": "E1g", "relative_intensity": null, "raman_active": true, "kinetic_energy": "O 90%", "motion": "bends Si₃O₉ groups"}, {"frequency_cm-1": 384, "symmetry": "E2g", "relative_intensity": null, "raman_active": true, "kinetic_energy": "O 77%, Si 23%", "motion": "bends Si₃O₉ groups"}, {"frequency_cm-1": 430, "symmetry": "E2g", "relative_intensity": null, "raman_active": true, "kinetic_energy": "O 77%, Si 23%", "motion": "bends Si₃O₉ groups"}, {"frequency_cm-1": 461, "symmetry": "E1u (⊥ c)", "relative_intensity": 16, "raman_active": false, "kinetic_energy": "O 50%, Ti 27%, Si 23%", "motion": "bends Si₃O₉ groups"}, {"frequency_cm-1": 474, "symmetry": "Bu", "relative_intensity": null, "raman_active": false, "kinetic_energy": "O 73%, Si 27%", "motion": "bends Si₃O₉ groups"}, {"frequency_cm-1": 500, "symmetry": "Ag", "relative_intensity": null, "raman_active": true, "kinetic_energy": "O 82%, Si 18%", "motion": "bends Si₃O₉ groups"}, {"frequency_cm-1": 511, "symmetry": "E1g", "relative_intensity": null, "raman_active": true, "kinetic_energy": "O 67%, Si 33%", "motion": "bends Si₃O₉ groups"}, {"frequency_cm-1": 541, "symmetry": "E2u", "relative_intensity": null, "raman_active": false, "kinetic_energy": "O 57%, Si 26%, Ti 17%", "motion": "bends Si₃O₉ groups"}, {"frequency_cm-1": 558, "symmetry": "Ag", "relative_intensity": null, "raman_active": true, "kinetic_energy": "O 91%", "motion": "bends Si₃O₉ groups"}, {"frequency_cm-1": 565, "symmetry": "Bu", "relative_intensity": null, "raman_active": false, "kinetic_energy": "O 95%", "motion": "bends Si₃O₉ groups"}, {"frequency_cm-1": 578, "symmetry": "Au (∥ c)", "relative_intensity": 2, "raman_active": false, "kinetic_energy": "O 66%, Si 21%", "motion": "bends Si₃O₉ groups"}, {"frequency_cm-1": 596, "symmetry": "Bg", "relative_intensity": null, "raman_active": false, "kinetic_energy": "O 72%, Si 28%", "motion": "bends Si₃O₉ groups"}, {"frequency_cm-1": 627, "symmetry": "Ag", "relative_intensity": null, "raman_active": true, "kinetic_energy": "Si 62%, O 38%", "motion": "stretches Si–O symmetrically"}, {"frequency_cm-1": 651, "symmetry": "Bu", "relative_intensity": null, "raman_active": false, "kinetic_energy": "Si 56%, O 29%, Ti 15%", "motion": "stretches Si–O symmetrically"}, {"frequency_cm-1": 730, "symmetry": "E2g", "relative_intensity": null, "raman_active": true, "kinetic_energy": "Si 60%, O 39%", "motion": "stretches Si–O"}, {"frequency_cm-1": 731, "symmetry": "E1u (⊥ c)", "relative_intensity": 40, "raman_active": false, "kinetic_energy": "Si 61%, O 38%", "motion": "stretches Si–O"}, {"frequency_cm-1": 922, "symmetry": "E1u (⊥ c)", "relative_intensity": 81, "raman_active": false, "kinetic_energy": "O 70%, Si 30%", "motion": "stretches Si–O"}, {"frequency_cm-1": 922, "symmetry": "E2g", "relative_intensity": null, "raman_active": true, "kinetic_energy": "O 71%, Si 29%", "motion": "stretches Si–O"}, {"frequency_cm-1": 951, "symmetry": "Bu", "relative_intensity": null, "raman_active": false, "kinetic_energy": "O 80%, Si 20%", "motion": "stretches Si–O antisymmetrically"}, {"frequency_cm-1": 953, "symmetry": "Ag", "relative_intensity": null, "raman_active": true, "kinetic_energy": "O 80%, Si 20%", "motion": "stretches Si–O antisymmetrically"}, {"frequency_cm-1": 959, "symmetry": "Au (∥ c)", "relative_intensity": 100, "raman_active": false, "kinetic_energy": "O 52%, Si 48%", "motion": "stretches Si–O antisymmetrically"}, {"frequency_cm-1": 978, "symmetry": "E1g", "relative_intensity": null, "raman_active": true, "kinetic_energy": "O 58%, Si 42%", "motion": "stretches Si–O antisymmetrically"}, {"frequency_cm-1": 982, "symmetry": "E2u", "relative_intensity": null, "raman_active": false, "kinetic_energy": "O 57%, Si 43%", "motion": "stretches Si–O antisymmetrically"}, {"frequency_cm-1": 1016, "symmetry": "E2g", "relative_intensity": null, "raman_active": true, "kinetic_energy": "O 88%", "motion": "stretches Si–O"}, {"frequency_cm-1": 1018, "symmetry": "Bu", "relative_intensity": null, "raman_active": false, "kinetic_energy": "O 72%, Si 27%", "motion": "stretches Si–O"}, {"frequency_cm-1": 1020, "symmetry": "E1u (⊥ c)", "relative_intensity": 25, "raman_active": false, "kinetic_energy": "O 87%", "motion": "stretches Si–O"}, {"frequency_cm-1": 1065, "symmetry": "Ag", "relative_intensity": null, "raman_active": true, "kinetic_energy": "O 76%, Si 24%", "motion": "stretches Si–O symmetrically"}, {"frequency_cm-1": 1166, "symmetry": "Bg", "relative_intensity": null, "raman_active": false, "kinetic_energy": "O 62%, Si 38%", "motion": "stretches Si–O antisymmetrically"}]}, "ground_state": {"method": "r²SCAN", "program": "dft", "energy_above_hull_meV_per_atom": 0, "magnetic_order": "none"}, "notes_on_the_results": {"notes": ["The second strongest line, at 922 cm⁻¹, is 81% as strong as the strongest, so a small error could make them change places.", "The Born charges, as means over directions and each element's atoms, are 1.23 for K, 5.27 for Ti, 3.57 for Si and −2.05 for O. A line's dipole needn't follow from the mean Born charges, since their principal values run from 2.78 to 4.09 for Si and from −3.74 to −1.18 for O."]}, "run_times": {"this_property": ["r²SCAN DFPT Γ-point phonons, permittivity and Born charges with their ground state (30 atoms, 48 k-points, further k-points of its own for the field's response): 84 s on 16 vCPUs (Intel Xeon)."]}}